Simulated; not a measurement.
{"conductor": "NiSi2 (fluorite)", "space_group": "Fm-3m (225)", "shape": "a free-standing wire along [110]", "atoms_in_the_bare_cut's_repeat": "Ni21Si42", "nominal_diameter_nm_at_r²SCAN's_lattice": 1.66, "series": ["The wires of NiSi2 (fluorite) along [110]"], "about": "The ballistic conductance counts the channels that are open along the current, with the atoms at rest. It's the most that this perfect periodic structure could pass, with ideal contacts, and isn't a resistivity: a real line conducts far less once it's longer than a mean free path, and roughness can scatter its surface's states most.", "method": "Plane-wave PAW DFT in VASP, in r²SCAN, PBEsol and RPBE, at 450 eV, with the datasets Si and Ni, about 11 Å of vacuum and no dipole correction. The structure is r²SCAN's, and in PBEsol and RPBE it's scaled evenly to that method's own bulk volume, without being relaxed again. The self-consistent run, which gives the work function, has a Gaussian smearing of 0.06 eV, and k-points that span 60 Å or more. In its fixed potential we took the bands and their slopes at 51 k-points in r²SCAN, on a mesh that is 3 times as fine near the Fermi level. Our own script then continued each level linearly across its cell of that mesh, found the chemical potential at 300 K, and averaged the number of open channels over the electrons' energies. The bulk's values are calculated likewise, along the same direction. The nominal diameter and cross-section are those of a cylinder that holds the conductor's atoms at the bulk's mean volume for an atom. The excess energy is at 0 K, over as much of the bulk crystal as its atoms make. 1 fΩ m² is 10⁻¹⁵ Ω m², and one quantum is 77.5 µS.", "structure_found_by": "Of the round cuts of about this diameter through the crystal, we took the one that breaks the fewest bonds for its girth and keeps near the formula, by a count of bonds and not by DFT. It keeps r²SCAN's bulk lattice along its axis, in the shortest repeat. PBEsol relaxed all its atoms, both as cut and from a shaken start with no symmetry. The shaken one ended no lower, to within 16 meV, so r²SCAN then relaxed the other. Longer repeats and other packings weren't searched, so it needn't be the lowest form, and a real wire might reconstruct or break up. r²SCAN's relaxation has 0.1 eV of smearing, and k-points that span 40 Å or more. With those it also tried a start with parallel moments and one with mixed signs. No moment of 0.1 μB stayed that lowers the cell by 3 meV, so the final runs start with no spin.", "tests": "Our sums gave free electrons' exact conductance within 1% in one, two and three dimensions, but they can miscount at a node or a small gap, usually upwards, unless the mesh there is very fine. Several metals' bulk conductances are within about 1% of those that a second code, our DFT code, gave by another method, and CoSi's and CuAl2's within 3%. A finer mesh moved most tested bulks' by at most about 1%. In six wires, of Cu, Ru, Mo, NiAl, CoSi and NbAs, a cutoff of 600 eV, 5 Å more vacuum or denser k-points in the self-consistent run moved r²SCAN's conductance by at most 1.3%, its excess energy by 0.2% and its work function by 0.09 eV (2%). Two other settings matter more. ", "lab_check": "The conductance hasn't been checked against measurements. The work functions missed our check, on 24 clean faces of ten elements, in films of 1.5 nm or more, against Derry, Kern and Worth's recommended values (as arXiv:1902.07811 quotes them). On average r²SCAN's were 0.28 eV (5.9%) off, PBEsol's 0.20 eV (4.2%) and RPBE's 0.41 eV (8.7%), mostly too low, where our mark was 5%. Their changes between faces were 38 to 43% off, against a mark of 35%, though about 89% had the right sign.", "results": {"r²SCAN": {"ballistic_conductance_along": {"[110]": {"in_quanta_of_2e2_over_h": 14.9, "per_area_of_the_cross_section_per_fOhm_m2": 0.538, "the_bulk's_per_fOhm_m2": 0.551, "over_the_bulk's": 0.976, "quanta_with_the_chemical_potential_shifted_by_eV": {"-0.2": 15.4, "-0.1": 14.7, "+0.1": 14.5, "+0.2": 15.2}, "conductivity_over_the_bulk's_if_all_states_had_one_lifetime": 0.848}}, "density_of_states_at_the_chemical_potential_per_eV_and_atom_of_the_conductor": 0.288, "the_bulk's_density_of_states": 0.272, "work_function_eV": 4.77, "excess_energy_eV_per_atom": 0.293, "excess_energy_per_nominal_surface_J_m2": 1.5}, "PBEsol": {"lengths_scaled_by": 1.0016, "ballistic_conductance_along": {"[110]": {"in_quanta_of_2e2_over_h": 15.2, "per_area_of_the_cross_section_per_fOhm_m2": 0.545, "the_bulk's_per_fOhm_m2": 0.584, "over_the_bulk's": 0.933, "quanta_with_the_chemical_potential_shifted_by_eV": {"-0.2": 15.4, "-0.1": 15.7, "+0.1": 15.0, "+0.2": 14.8}, "conductivity_over_the_bulk's_if_all_states_had_one_lifetime": 0.723}}, "density_of_states_at_the_chemical_potential_per_eV_and_atom_of_the_conductor": 0.379, "the_bulk's_density_of_states": 0.29, "work_function_eV": 4.72, "excess_energy_eV_per_atom": 0.308, "excess_energy_per_nominal_surface_J_m2": 1.56}, "RPBE": {"lengths_scaled_by": 1.0172, "ballistic_conductance_along": {"[110]": {"in_quanta_of_2e2_over_h": 15.4, "per_area_of_the_cross_section_per_fOhm_m2": 0.537, "the_bulk's_per_fOhm_m2": 0.595, "over_the_bulk's": 0.901, "quanta_with_the_chemical_potential_shifted_by_eV": {"-0.2": 14.7, "-0.1": 15.7, "+0.1": 14.8, "+0.2": 14.7}, "conductivity_over_the_bulk's_if_all_states_had_one_lifetime": 0.638}}, "density_of_states_at_the_chemical_potential_per_eV_and_atom_of_the_conductor": 0.45, "the_bulk's_density_of_states": 0.3, "work_function_eV": 4.61, "excess_energy_eV_per_atom": 0.234, "excess_energy_per_nominal_surface_J_m2": 1.15}}, "agreement_on_the_conductance_per_area": {"[110]": {"range_across_methods_as_percent_of_their_mean": 2, "it_is": "within 3% of the bulk's in at least one method"}}, "inside_the_wire": {"about": "In r²SCAN. The shares of the conductance along [110] weigh each state by its projections on the atoms' spheres, which favour d orbitals.", "a_bond_joins_atoms_of_the_ideal_cut_within_A": 2.8, "percent_of_the_bulk's_bonds_lost": 14, "mean_change_in_a_bond's_length_percent": -1.0, "widest_distance_across_between_nuclei_A": 15.4, "percent_of_atoms_that_lost_a_bond": 48, "percent_of_the_conductance_on_those": 70}, "structure_in_r²SCAN": {"repeat_A": [[3.8064, 0.0, 0.0]], "currents'_directions": {"[110]": [1.0, 0.0, 0.0]}, "atoms_A": [["Ni", 0.0, 6.578, 11.596], ["Si", 1.903, 7.671, 12.37], ["Si", 1.903, 5.479, 10.818], ["Si", 0.0, 8.755, 10.773], ["Si", 0.0, 6.611, 9.264], ["Si", 0.0, 6.529, 13.923], ["Si", 0.0, 4.392, 12.406], ["Ni", 1.903, 9.827, 11.539], ["Ni", 1.903, 7.609, 14.681], ["Ni", 1.903, 5.536, 8.5], ["Ni", 1.903, 3.315, 11.647], ["Ni", 0.0, 8.783, 8.45], ["Si", 1.903, 9.875, 9.224], ["Si", 1.903, 9.8, 13.874], ["Si", 1.903, 7.701, 7.669], ["Ni", 0.0, 4.35, 14.726], ["Si", 1.903, 5.442, 15.499], ["Si", 0.0, 10.922, 12.323], ["Si", 1.903, 3.349, 9.313], ["Si", 1.903, 3.251, 13.965], ["Si", 0.0, 8.714, 15.45], ["Si", 0.0, 4.432, 7.736], ["Si", 0.0, 2.228, 10.856], ["Ni", 0.0, 10.834, 14.605], ["Si", 1.903, 12.061, 10.783], ["Si", 1.903, 7.64, 17.039], ["Si", 1.903, 5.509, 6.13], ["Ni", 0.0, 2.346, 8.6], ["Si", 0.0, 11.016, 7.701], ["Si", 0.0, 8.746, 6.092], ["Si", 1.903, 1.07, 12.411], ["Si", 0.0, 4.388, 17.08], ["Si", 0.0, 2.112, 15.474], ["Ni", 1.903, 12.046, 8.492], ["Ni", 1.903, 7.671, 5.383], ["Ni", 0.0, 13.063, 11.583], ["Ni", 1.903, 5.475, 17.79], ["Ni", 0.0, 8.73, 17.716], ["Si", 1.903, 12.013, 15.438], ["Ni", 1.903, 1.084, 14.698], ["Ni", 0.0, 4.414, 5.484], ["Si", 0.0, 13.059, 9.305], ["Si", 0.0, 13.137, 13.935], ["Si", 0.0, 10.972, 16.998], ["Ni", 0.0, 0.101, 11.59], ["Si", 1.903, 1.091, 7.714], ["Si", 0.0, 6.559, 4.678], ["Si", 0.0, 6.581, 18.473], ["Si", 0.0, 2.179, 6.232], ["Si", 0.0, 0.058, 9.234], ["Si", 0.0, 0.05, 13.882], ["Ni", 0.0, 10.905, 5.458], ["Si", 1.903, 14.105, 12.378], ["Si", 1.903, 11.93, 6.182], ["Si", 1.903, 9.885, 4.726], ["Si", 1.903, 9.827, 18.432], ["Ni", 0.0, 2.235, 17.72], ["Si", 1.903, 3.202, 4.922], ["Si", 1.903, 3.259, 18.447], ["Si", 1.903, 1.204, 17.004], ["Si", 1.903, -0.834, 10.635], ["Ni", 1.903, 14.05, 14.597], ["Ni", 1.903, 11.9, 17.639]]}, "run_times": ["r²SCAN relaxation of a bulk crystal, in VASP, 2 runs (3 atoms): 15 to 37 s each on 16 vCPUs (Intel Xeon).", "r²SCAN bands of a bulk crystal, in VASP (3 atoms): 272 s on 32 vCPUs (AMD EPYC).", "PBEsol relaxation of a bulk crystal, in VASP, 2 runs (3 atoms): 10 to 131 s each on 16 vCPUs (AMD EPYC, Intel Xeon).", "PBEsol bands of a bulk crystal, in VASP (3 atoms): 109 s on 32 vCPUs (AMD EPYC).", "RPBE relaxation of a bulk crystal, in VASP, 2 runs (3 atoms): 12 to 18 s each on 16 vCPUs (AMD EPYC).", "RPBE bands of a bulk crystal, in VASP (3 atoms): 127 s on 32 vCPUs (AMD EPYC).", "PBEsol relaxation of a wire, in VASP, 2 runs (63 atoms): 2,521 to 2,873 s each on 32 vCPUs (AMD EPYC).", "r²SCAN relaxation of a wire, in VASP (63 atoms): 2,350 s on 32 vCPUs (AMD EPYC).", "r²SCAN single point of a wire, in VASP, 2 runs (63 atoms): 5,585 to 5,886 s each on 32 vCPUs (AMD EPYC).", "r²SCAN bands of a wire, in VASP (63 atoms): 7,752 s on 32 vCPUs (AMD EPYC).", "r²SCAN single point of a bulk crystal, in VASP (3 atoms): 157 s on 16 vCPUs (Intel Xeon).", "PBEsol bands of a wire, in VASP (63 atoms): 4,014 s on 32 vCPUs (AMD EPYC).", "PBEsol single point of a bulk crystal, in VASP (3 atoms): 83 s on 16 vCPUs (AMD EPYC).", "RPBE bands of a wire, in VASP (63 atoms): 6,450 s on 32 vCPUs (AMD EPYC).", "RPBE single point of a bulk crystal, in VASP (3 atoms): 55 s on 16 vCPUs (AMD EPYC)."]}